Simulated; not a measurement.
{"formula": "YBi5", "space_group": "Cmmm", "property": "Bader charges", "method": {"name": "r²SCAN+rVV10, with Bader's analysis of the density", "program": "our DFT code", "known_error": "In our tests on over 100 crystals, our DFT code's and VASP's mean charges of an element differed by 0.01 e in the median, and by about 0.3 e at most, in perchlorates, where our DFT code's match a calculation with all the electrons."}, "notes": ["Sites are numbered by element in the order of the structure's list, and are given only where an element's atoms differ by 0.05 e or more.", "A Bader charge is not an oxidation state: in a salt it's usually smaller, and in an alloy it also counts how the atoms share the space.", "Our own script averages the atoms' charges, and gives any maximum of the density on a bond between two like atoms of a non-metal or metalloid to those atoms.", "Electrons between the atoms, as in an electride, count as an atom's unless the density has a maximum there.", "The values leave out spin–orbit coupling."], "values": {"mean_charges_e": {"Y": 1.55, "Bi": -0.31}, "charges_of_unlike_sites_e": {"Bi1": -0.57, "Bi2": -0.3, "Bi3": -0.19}, "mean_basin_volumes_Å3": {"Y": 17.9, "Bi": 33.0}}, "structure": {"cell": {"a": 4.517, "b": 16.802, "c": 4.815}, "sites": [["Y", "2a", 0, 0, 0], ["Bi", "2c", 0.5, 0, 0.5], ["Bi", "4i", 0, 0.3471, 0], ["Bi", "4j", 0, 0.1586, 0.5]], "relaxed_in": "r²SCAN+rVV10", "starting_structure": "a calculated one from the Alexandria database"}, "ground_state": {"method": "r²SCAN+rVV10", "program": "our DFT code", "energy_above_hull_meV_per_atom": 146, "magnetic_order": "none"}, "run_times": {"this_property": ["Our DFT code, r²SCAN+rVV10 single point with Bader charges (6 atoms, 450 k-points): 20 s on 4 vCPUs (AMD EPYC)."]}}